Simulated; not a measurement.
{"formula": "Ti2I3Br3", "space_group": "Pm", "property": "band gap", "method": {"name": "HSE06, without phonons or spin–orbit coupling, but for the values that name the coupling", "program": "dft", "known_error": "In our tests on 44 magnetic insulators of 3d metals, HSE06 missed the measured gap, mostly an edge of absorption, by 0.7 eV on average, and was usually too wide."}, "notes": ["Whether the gap is direct is judged in the zone of the magnetic cell, which is 4 times as large as the crystal's primitive cell and folds its bands.", "HSE06 can hold up moments and open a false gap in a compound that is really a metal, as many with one d electron or a mixed valence are.", "That is with the moments along c, and is only an estimate, since a magnet's band edges may be other states in the two methods.", "The remaining notes are on the crystal's structure and ground state.", "r²SCAN+U+rVV10 can choose the wrong magnetic order, or give one to a crystal that really has none.", "A U can give moments to a compound with one d electron that really has none, as it does the metal SrVO₃, and VO₂, whose ions really pair."], "values": {"band_gap_eV": 2.25, "gap_type": "indirect, but nearly direct", "least_direct_gap_eV": 2.27, "band_gap_with_spin_orbit_eV": 2.23, "sizes_of_the_largest_moments_within_atomic_spheres_μB": {"Ti": 0.8}}, "structure": {"cell": {"a": 6.766, "b": 6.403, "c": 6.987, "beta": 118.21}, "sites": [["Ti", "2c", 0, 0.2525, 0], ["I", "1a", 0.0205, 0, 0.6821], ["I", "1a", 0.3331, 0, 0.3188], ["I", "1b", 0.6644, 0.5, 0.6781], ["Br", "1a", 0.7052, 0, 0.0092], ["Br", "1b", 0.3011, 0.5, -0.0021], ["Br", "1b", 0.9812, 0.5, 0.2871]], "relaxed_in": "r²SCAN+U+rVV10 (U = 1.4 eV on Ti)", "starting_structure": "a calculated one from the Open Quantum Materials Database"}, "ground_state": {"method": "r²SCAN+U+rVV10", "program": "dft", "energy_above_hull_meV_per_atom": 22, "band_gap_eV": 1.46, "band_gap_with_spin_orbit_eV": 1.44, "magnetic_order": "antiferromagnetic"}, "notes_on_the_results": {"notes": ["The gap with spin–orbit coupling is HSE06's, less the 0.02 eV that the coupling takes from the gap in r²SCAN+U+rVV10 on this structure."]}, "run_times": {"this_property": ["HSE06 single point with band energies (32 atoms, 9 k-points, bands at 8 k-points, spin-polarised): 1.8 min on 32 vCPUs (Intel Xeon)."]}}